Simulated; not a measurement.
{"formula": "Cs2CePmS4", "space_group": "P2/m", "property": "magnetic ground state among collinear orders", "method": {"name": "r²SCAN+rVV10", "program": "our DFT code", "known_error": "On compounds of Ce, Yb and the actinides in our tests, it told rightly whether a magnet has a net moment or is an antiferromagnet in 29 of 41, and gave moments to 30 of 43 that have no magnetic order. Its competing phases and elements may have used any of our builds. Put on one zero, their energies agreed within 0.13 meV per atom in nine of ten, but about one magnetic run in fifty ended in another state."}, "notes": ["The moments are spins alone, and a site's is that within a sphere whose radius is about 0.4 of its atom's shortest bond.", "Pm is calculated as trivalent, with its 4f electrons held in the core, so their moment and levels are left out. Its PAW file is pslibrary's, regenerated with an added f projector that was set by agreement with VASP.", "r²SCAN leaves the 4f electron of trivalent Ce at the Fermi level, which can make an insulator a metal. A partly filled 4f shell has several states in r²SCAN, and a calculation can end in one that is up to 0.1 eV per atom above the lowest.", "Beside the open 4f shell of trivalent Ce, Eu or Yb, the gap in r²SCAN+rVV10 usually opens at the 4f levels, and was 4 to 8 times too narrow in our tests on five oxides.", "The moment on Ce is the spin alone, without the orbital moment, which opposes the spin and is usually larger."], "caution": "Some of these results are doubtful; see the notes after them.", "values": {"magnetic_order_without_the_4f_moments_of_Pm": "ferromagnetic", "kind_of_order_is_decided_in_this_method": false, "net_moment_without_the_4f_moments_of_Pm_μB_per_formula_unit": 1.0, "magnetisation_without_the_4f_moments_of_Pm_T": 0.047, "site_moments_without_the_4f_moments_of_Pm_μB": {"Ce": 0.99}, "list_of_orders": [{"order": "spins opposed in all of the Ce–Ce pairs at 4.22 Å, none at 7.30 Å and all at 8.39 Å", "energy_meV_per_magnetic_atom": -0.3}, {"order": "spins opposed in all of the Ce–Ce pairs at 4.22 Å, none at 7.30 Å and none at 8.39 Å", "energy_meV_per_magnetic_atom": -0.3}, {"order": "spins opposed in none of the Ce–Ce pairs at 4.22 Å, none at 7.30 Å and all at 8.39 Å", "energy_meV_per_magnetic_atom": -0.2}, {"order": "spins opposed in none of the Ce–Ce pairs at 4.22 Å, all at 7.30 Å and none at 8.39 Å", "energy_meV_per_magnetic_atom": -0.1}, {"order": "parallel spins", "energy_meV_per_magnetic_atom": 0}]}, "structure": {"cell": {"a": 7.303, "b": 4.216, "c": 8.394, "beta": 106.84}, "sites": [["Cs", "1a", 0, 0, 0], ["Cs", "1e", 0.5, 0.5, 0], ["Ce", "1f", 0, 0.5, 0.5], ["Pm", "1g", 0.5, 0, 0.5], ["S", "2m", 0.2323, 0, 0.6878], ["S", "2n", 0.2737, 0.5, 0.3126]], "relaxed_in": "r²SCAN+rVV10", "starting_structure": "a calculated one from the Alexandria database"}, "ground_state": {"method": "r²SCAN+rVV10", "program": "our DFT code", "energy_above_hull_meV_per_atom": 3}, "notes_on_the_results": {"notes": ["By their coarse meshes of k-points, the list's energies can be several meV off.", "The magnetic order is undecided, since the lowest states are too close to rank with confidence. One of them has opposed spins and no net moment, and the values are for another.", "This is the lowest state found from nine collinear starts. The list's distances and energies, per Ce, are from rougher runs with fewer k-points, on the structure relaxed from parallel spins. With the full k-points, and relaxed only where that promised a gain, the best other state lies 0.1 meV per Ce higher. The gap depends on the order: in r²SCAN+rVV10 and on the same k-points, another state, with opposed spins and no net moment, has a gap that is 0.06 eV wider. The list leaves out further states, from −0.1 up."]}}